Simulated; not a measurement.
{"formula": "LaMgCu2Si2", "space_group": "P-3m1", "property": "relaxed structure and formation energy", "method": {"name": "r²SCAN", "program": "dft", "known_error": "On alloys and other crystals with few anions or none in our tests, it missed measured formation enthalpies by 0.05 eV per atom and volumes by 1.5% on average. Its competing phases and elements may have used any of our builds. Put on one zero, their energies agreed within 0.13 meV per atom in nine of ten, but about one magnetic run in fifty ended in another state."}, "notes": ["A learned potential took the relaxation's first steps, and DFT finished it. No distortion of lower symmetry was looked for, except any that an order of spins or orbitals brings, so the crystal may be unstable against one.", "The hull is built from a list of measured and predicted phases of these elements, in the same method. Most of those were relaxed by a learned potential and then loosely by DFT, which in a few left the potential's cell as it was.", "In our tests the cohesive energies of 22 transition metals missed by 0.4 eV per atom on average, and a compound carries its elements' errors in proportion.", "The states at the Fermi level are averaged over about 0.1 eV.", "The formation energy is relative to double hcp La, hcp Mg, fcc Cu and diamond Si.", "Our list of phases has no other structure of this formula, so none was compared."], "values": {"formation_energy_eV_per_atom": -0.483, "energy_above_hull_meV_per_atom": 43, "cohesive_energy_eV_per_atom": 4.28, "band_gap_eV": 0.0, "states_at_fermi_level_per_eV_per_atom": 0.37, "unenhanced_sommerfeld_coefficient_mJ_per_K2_per_mol_of_atoms": 0.86, "density_g_per_cm3": 5.4, "volume_Å3_per_atom": 17.75, "magnetic_order": "none", "dimensions_of_bonding": 3, "is_polar": false, "nearest_neighbours_Å": {"Cu–Si": 2.41, "Mg–Cu": 2.69, "La–Si": 3.14}, "neighbours": {"La": "6 Si at 3.14 Å and 6 Cu at 3.35 Å", "Mg": "6 Cu at 2.69 Å and 6 Si at 2.85 Å", "Cu": "4 Si (3 at 2.41 and 1 at 2.78 Å), 3 Mg at 2.69 Å and 3 La at 3.35 Å", "Si": "4 Cu (3 at 2.41 and 1 at 2.78 Å), 3 Mg at 2.85 Å and 3 La at 3.14 Å"}, "shortest_distances_of_other_pairs_Å": {"Cu–Cu": 3.43, "La–Mg": 3.58, "Si–Si": 3.91}, "lowest_mixture_of_other_formulas": [{"formula": "La2CuSi3", "space_group": "Fmmm", "share_of_atoms": 0.5, "formation_energy_eV_per_atom": -0.811, "structure_is_from": "Alexandria"}, {"formula": "Mg2Cu3Si", "space_group": "P6_3/mmc", "share_of_atoms": 0.5, "formation_energy_eV_per_atom": -0.241, "structure_is_from": "the Materials Project"}], "energy_above_that_mixture_meV_per_atom": 43}, "structure": {"cell": {"a": 4.146, "c": 7.156}, "sites": [["La", "1a", 0, 0, 0], ["Mg", "1b", 0, 0, 0.5], ["Cu", "2d", "1/3", "2/3", 0.3284], ["Si", "2d", "1/3", "2/3", 0.7162]], "relaxed_in": "r²SCAN", "before_relaxation": {"source": "a calculated one from the Alexandria database", "space_group": "P-3m1", "cell": {"a": 4.169, "c": 7.146}, "sites": [["La", "1a", 0, 0, 0], ["Mg", "1b", 0, 0, 0.5], ["Cu", "2d", "1/3", "2/3", 0.3237], ["Si", "2d", "1/3", "2/3", 0.7199]]}}, "notes_on_the_results": {"notes": ["No lower state came from starting with parallel spins."]}, "run_times": {"relaxation_and_ground_state": ["The learned potential PET-MAD, first guess at the structure, which DFT may not use (6 atoms): 14 s on 4 vCPUs (AMD EPYC).", "r²SCAN single point, 5 runs (6 atoms): from 6 s (375 k-points, light settings) to 13 s (972 k-points) on 4 vCPUs (AMD EPYC), summing to 45 s.", "r²SCAN relaxation (6 atoms, 450 k-points, 6 steps): 19 s on 4 vCPUs (AMD EPYC).", "r²SCAN single point with band energies (6 atoms, 450 k-points, bands at 238 k-points): 15 s on 4 vCPUs (AMD EPYC).", "Together these used 6.2 vCPU-minutes."]}}